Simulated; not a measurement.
{"formula": "MgZnSe2", "space_group": "Pmc2_1", "property": "point defect", "of": {"defect": "Li on Zn's site"}, "method": {"name": "HSE06 supercell at one k-point, with the atoms held where r²SCAN+rVV10 left them after a search in PBEsol, and corrected for its size", "program": "VASP 6.6.1, with our DFT code for the band gap and the permittivities, and pydefect 0.10.1 for the correction", "known_error": "Only two deep acceptors' levels were checked, which were 0.06 and 0.13 eV deeper than measured; it binds localised holes less deeply than our study in r²SCAN, by up to 2 eV in the widest gaps."}, "notes": ["Charges from +1 to −1 were calculated, in a supercell of 48 atoms whose images lie 9.8 Å apart. There, at one mean-value k-point, away from Γ, VASP relaxed ten defect structures with PBEsol, and then, with r²SCAN+rVV10, the best at each charge that the defect held. A relaxation stops, often at its first step in the second functional, once it is predicted to gain under 4 meV more in the first or 8 meV in the second, and that gain is counted. One that runs out of steps may have up to 50 meV left. The size correction (after Kumagai and Oba) uses a static permittivity of 7.6 to 8.1 by axis.", "This Li has no valence electron left to give once the defect's charge is −1, so at +1 the further holes are on the host's atoms. Only the nearest neighbours are listed, so longer bonds may be left out.", "The remaining notes are on the crystal's structure and ground state.", "The gap in r²SCAN+rVV10 is typically 20 to 30% too narrow, by our tests."], "caution": "Some of these results are doubtful; see the notes after them.", "structure": {"cell": {"a": 4.081, "b": 7.11, "c": 6.685}, "sites": [["Mg", "2a", 0, 0.1706, 0], ["Zn", "2b", 0.5, 0.3363, 0.4994], ["Se", "2a", 0, 0.1738, 0.3841], ["Se", "2b", 0.5, 0.3436, 0.8662]], "relaxed_in": "r²SCAN+rVV10", "starting_structure": "a calculated one from the Alexandria database"}, "values": {"host_band_gap_eV": 3.0, "stable_charges": null, "transition_levels": [{"charges": "+1/0", "above_valence_band_eV": null, "below_conduction_band_eV": null}, {"charges": "0/-1", "above_valence_band_eV": null, "below_conduction_band_eV": null}]}, "ground_state": {"method": "r²SCAN+rVV10", "program": "our DFT code", "energy_above_hull_meV_per_atom": 27, "magnetic_order": "none"}, "notes_on_the_results": {"notes": ["VASP then ran HSE06 on three of the defect's structures and on the perfect cell, with the atoms held. Those are the states that were stable in r²SCAN or might become so, and the hybrid hasn't tested any other charge. The valence-band top is the perfect cell's highest level, moved by r²SCAN's step from its k-point to the true top, and the gap of 3.0 eV is HSE06's by our DFT code.", "As the Fermi level rises through the gap, the defect's charge seems to go from +1 to 0, then −1. (+1/0) isn't settled: at a charge of 0, the study in r²SCAN, with self-interaction taken out, traps its hole, and the hybrid binds it less than that study does, and by under 0.6 eV if at all, on a structure from that study. The charge of +1 may not be stable at all, since the state at a charge of 0 may lie lower. (0/−1) isn't settled: at a charge of 0, the study in r²SCAN, with self-interaction taken out, traps its hole, and the hybrid binds it less than that study does, and by under 0.6 eV if at all, on a structure from that study. Whatever that state's energy, the charges +1 and −1 cross 0.18 eV above the valence-band top and 2.82 eV below the conduction-band bottom, so the acceptor level is at least that deep.", "Counting from the valence-band top, the study from r²SCAN+rVV10's energies, in the same gap, has (0/−1) at 0.57 eV. That study's energy at a charge of 0 isn't plain r²SCAN's, whose self-interaction tends to spread a carrier. The trapped hole's energy is taken from its orbital, as calculated in the same structure without that carrier.", "At a charge of −1, it has 4 Se at 2.50 Å, where Zn had 4 Se at 2.46 Å. At a charge of +1, it has 4 Se at 2.37 to 2.71 Å, where Zn had 4 Se at 2.46 Å, and lies 0.7 Å off the site, and one Se atom has moved 1.2 Å towards the defect's site, and two Se have formed a bond of 2.46 Å.", "With self-interaction taken out, the study in r²SCAN traps a hole 0.57 eV from the valence-band top, at a charge of 0. Methods can differ by half an eV or more on such a carrier, even on one structure.", "These further numbers aren't settled. A state at a charge of 0 isn't counted, since a carrier is bound less than in r²SCAN with its self-interaction taken out. If it is counted, then by HSE06's own states, at +1, 0 and −1, (+1/0) lies 0.14 eV above the valence-band top, and (0/−1) lies 0.22 eV above the valence-band top. The energy of so spread a hole depends on the cell. At its one k-point, the perfect crystal's highest filled level lies 0.14 eV below the valence-band top, and the hole gains up to 0.11 eV by exchange with itself.", "No starting structure put a second hole into the first one's distortion, so a state with two may lie lower than any here, which would deepen its level or add one.", "HSE06 often makes so wide a gap too narrow, by a few tenths of an eV or, in the widest, by over 2 eV, so levels may lie further from one edge or both than is given, and one just inside the true gap may be missed.", "Another form of this crystal is 3 meV per atom lower, so this one may be unstable to a distortion that this supercell can't hold."]}, "run_times": {"this_property": ["Our DFT code, r²SCAN single point, 2 runs (8 atoms): 7 s (54 k-points) and 10 s (192 k-points) on 4 vCPUs (AMD EPYC).", "Our DFT code, r²SCAN single point with band energies, 2 runs (8 atoms, 54 k-points): 8 s (bands at 4 k-points) and 16 s (bands at 78 k-points) on 4 vCPUs (AMD EPYC).", "Our DFT code, HSE06 single point (8 atoms, 54 k-points): 43 s on 16 vCPUs (Intel Xeon).", "Our DFT code, r²SCAN single point with band energies (8 atoms, 108 k-points, bands at 4 k-points): 7 s on 4 vCPUs (AMD EPYC).", "Our DFT code, r²SCAN DFPT Γ-point phonons, permittivity and Born charges with their ground state (8 atoms, 90 k-points, further k-points of its own for the field's response): 95 s on 16 vCPUs (Intel Xeon).", "pydefect, finite-size charge corrections, 18 runs: 2 to 4 s each on 4 vCPUs (AMD EPYC), summing to 46 s.", "Its runs, timed or not, include those on the perfect crystal, and the semilocal search for the defect's structures."]}}